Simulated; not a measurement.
{"formula": "SnB4O7", "space_group": "Pmn2_1", "property": "point defect", "of": {"defect": "Si on B's site", "site": ["B", "4b", 0.1227, 0.6721, 0.445]}, "method": {"name": "r²SCAN supercell at one k-point, searched from several starting structures in PBEsol, corrected for its size, and set against HSE06's band edges", "program": "VASP 6.6.1, with our DFT code for the band edges and the permittivity, and pydefect 0.10.1 for the correction"}, "notes": ["Charges from +1 to −1 were calculated, in a supercell of 120 atoms whose images lie 9.6 Å apart. There, at one mean-value k-point, away from Γ, VASP relaxed twelve defect structures with PBEsol, and then, with r²SCAN, the best at each charge that the defect held. A relaxation stops, often at its first step in the second functional, once it is predicted to gain under 4 meV more in the first or 8 meV in the second, and that gain is counted. One that runs out of steps may have up to 50 meV left. The size correction (after Kumagai and Oba) uses a static permittivity of 13 to 27 by axis. Of two sites it is on the one that is lowest at a charge of +1, by 0.29 eV in PBEsol. Its other charges were started only there, and on another site its levels may differ.", "The remaining notes are on the crystal's structure and ground state.", "The measured crystal that matches it was made under high pressure, and may be only metastable at normal pressure.", "The gap in r²SCAN is typically 20 to 30% too narrow, by our tests."], "caution": "Some of these results are doubtful; see the notes after them.", "values": {"host_band_gap_eV": 4.79, "stable_charges": null, "transition_levels": [{"charges": "+1/0", "above_valence_band_eV": null, "below_conduction_band_eV": null}, {"charges": "0/-1", "above_valence_band_eV": null, "below_conduction_band_eV": null}], "formation_energy_with_fermi_level_at_valence_band_top_eV": {"+1": -0.59, "0": null, "-1": 8.33}, "formation_energy_with_fermi_level_in_mid_gap_eV": 1.81, "growth_for_these_energies": {"favours_the_defect": "most", "chemical_potentials_from_elements_at_0_K_eV": {"Si": -3.14, "B": -1.92}, "in_equilibrium_with": ["elemental Sn", "solid B₂O₃ from the Materials Project", "solid SiO₂ from the Materials Project"]}, "unpaired_electrons": {"+1": 0, "0": 1, "-1": 0}}, "structure": {"cell": {"a": 10.872, "b": 4.451, "c": 4.237}, "sites": [["Sn", "2a", 0, 0.1705, 0], ["B", "4b", 0.1227, 0.6721, 0.445], ["B", "4b", 0.2489, 0.8238, 0.9143], ["O", "2a", 0, 0.768, 0.3361], ["O", "4b", 0.1382, 0.7273, 0.7744], ["O", "4b", 0.143, 0.3591, 0.3645], ["O", "4b", 0.2189, 0.8713, 0.2684]], "relaxed_in": "r²SCAN", "starting_structure": "a measured one from the Crystallography Open Database"}, "ground_state": {"method": "r²SCAN", "program": "our DFT code", "energy_above_hull_meV_per_atom": 0, "magnetic_order": "none"}, "notes_on_the_results": {"notes": ["Aligned by the mean electrostatic potential, HSE06's valence-band top lies 0.54 eV below r²SCAN's, and its conduction-band bottom 0.20 eV above r²SCAN's, whose gap is 4.05 eV with the supercell's settings. These values leave out spin–orbit coupling, which narrows the ground state's gap by 0.05 eV. Unless it is said below, a deep level stays put while those edges move, so its depth changes by that edge's shift.", "The charges' crossing (+1/−1) lies 4.46 eV above the valence-band top.", "At a charge of +1, it has 4 O at 1.59 to 1.66 Å, where B had 4 O at 1.43 to 1.56 Å. At a charge of −1, it has 4 O at 1.66 to 1.80 Å, where B had 4 O at 1.43 to 1.56 Å, and lies 0.4 Å off the site, and one O atom has moved 0.8 Å off its site. At a charge of 0 the defect has the localised electron. 49% of its orbital is on one Sn, with 8% on one Si and 15% in all on two O nearby. The Sn's 3 bonds to O, of 2.26 to 2.39 Å, lengthen by between 0.11 and 0.52 Å. The Sn moves 0.45 Å relative to those neighbours.", "The following capture's numbers are only for information, and aren't settled, since the energy of one of its two charges isn't. At a charge of 0 the defect can capture a hole from the valence-band top, which frees 4.19 eV. The atoms then move, by 5.6 amu^½ Å in mass-weighted distance, and give 2.13 eV to phonons, so the emission peaks at 2.06 eV. Of that relaxation, 0.41 eV is the correction for the cell's size, mostly for the ions' polarisation beyond it. The motion and its forces are only those within the cell. By the forces that set off that motion, the phonons' mean energy is 63 meV, and so the Huang–Rhys factor is 34. That makes the band 0.86 eV wide at half its height in the cold, and 0.94 eV at 300 K. The two states' parabolas cross 0.50 eV up, which is the classical barrier to capture without light. Any error in HSE06's gap passes into these energies.", "At a charge of 0 the electron is loosely trapped. In our tests such ones came out up to 1.1 eV deeper than in HSE06, so that charge's energy and levels aren't settled.", "These numbers aren't settled, and are only for information. The charges that came out stable are +1, 0 and −1. With the Fermi level at the valence-band top, the formation energy came out at 3.60 eV at a charge of 0. A localised carrier's energy is from an orbital of the distorted cell without it, and moves with its band edge from r²SCAN to HSE06. Counted from the valence-band top, the runs put the level (+1/0) at 4.19 eV and the level (0/−1) at 4.73 eV.", "O₂ is taken as no richer than at 1000 K and 1 bar, and all else is at 0 K. With the Fermi level less than 0.59 eV above the valence-band top its energy is below zero, so it would form until it had pushed the Fermi level back.", "Only the nearest neighbours are listed, so longer bonds may be left out. HSE06 often makes so wide a gap too narrow, by a few tenths of an eV or, in the widest, by over 2 eV, so levels may lie further from one edge or both than is given, and one just inside the true gap may be missed. The edges' error also passes into the formation energies of charged states, and of those with a shallow or localised carrier."], "on_the_method": {"known_error": "Twenty donors' levels were 0.15 eV from measured ones on average, but the seven deeper than 0.1 eV were 0.4 off and the worst 1.4; formation energies were 0.5 eV off for Schottky and Frenkel pairs, nearly all in halides, and a like calculation of neutral oxygen vacancies was 0.8 eV off."}}, "run_times": {"this_property": ["Our DFT code, r²SCAN single point (24 atoms, 60 k-points): 15 s on 4 vCPUs (AMD EPYC).", "Our DFT code, HSE06 single point with band energies (24 atoms, 36 k-points, bands at 1 k-point): 51 s on 16 vCPUs (AMD EPYC).", "Our DFT code, r²SCAN single point with band energies (24 atoms, 147 k-points, bands at 4 k-points): 25 s on 4 vCPUs (AMD EPYC).", "Our DFT code, r²SCAN DFPT Γ-point phonons, permittivity and Born charges with their ground state (24 atoms, 60 k-points, further k-points of its own for the field's response): 56 s on 16 vCPUs (AMD EPYC).", "pydefect, finite-size charge corrections, 19 runs: 2 to 6 s each on 4 vCPUs (AMD EPYC), summing to 55 s.", "Its runs, timed or not, include those on the perfect crystal, and any on an element, but not those behind its hull of competing phases."]}}